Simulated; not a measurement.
{"formula": "PdRhSe3", "space_group": "R-3", "property": "plasma frequency and Fermi velocity", "method": {"name": "r²SCAN", "program": "The DFT code and BoltzTraP2 26.3.1", "known_error": "In our tests on 28 metals, its plasma frequencies missed the measured ones by 13% in the median and were mostly too high, most of all in the magnets Fe and FeSn, at 1.7 and 2.6 times the measured."}, "notes": ["BoltzTraP2 interpolated the bands from 568 irreducible k-points. The sums over the Fermi surface are at 300 K, without spin–orbit coupling. The plasma frequency is Drude's, unscreened. All electrons are taken to have one mean free path λ, which isn't calculated. Correlations that make electrons heavier are left out."], "structure": {"cell": {"a": 6.391, "c": 16.773}, "sites": [["Pd", "6c", 0, 0, 0.1501], ["Rh", "6c", 0, 0, 0.3476], ["Se", "18f", 0.006, 0.3054, 0.252]], "relaxed_in": "r²SCAN", "starting_structure": "a calculated one from the Alexandria database"}, "values": {"plasma_frequency_eV": 2.7, "rms_fermi_velocity_1e5_m_per_s": 2.95, "resistivity_times_mean_free_path_1e-16_ohm_m2": 21.6, "lowest_plasma_frequency_eV": 2.67, "highest_plasma_frequency_eV": 2.76, "resistivity_times_mean_free_path_along_best_axis_1e-16_ohm_m2": 21.3, "resistivity_times_mean_free_path_along_worst_axis_1e-16_ohm_m2": 21.7}, "ground_state": {"method": "r²SCAN", "program": "dft", "energy_above_hull_meV_per_atom": 81, "magnetic_order": "none"}, "notes_on_the_results": {"notes": ["The plasma frequency is 2.67 eV in the ab plane and 2.76 along c, with a root mean square of 2.70. On their own k-mesh, these sums have 0.63 states per eV and atom at the Fermi level.", "The resistivity times λ is 21.7 × 10⁻¹⁶ Ω m² in the ab plane and 21.3 along c, with a harmonic mean of 21.6."]}, "run_times": {"this_property": ["r²SCAN single point with band energies, 5 runs (10 atoms, 6×6×6 k-mesh): from 8 s (bands at 74 k-points) to 18 s (bands at 320 k-points) on 16 vCPUs (AMD EPYC), summing to 72 s.", "BoltzTraP2, band interpolation and Boltzmann transport, 3 runs (10 atoms, 4 bands): from 2 s (74 irreducible k-points) to 5 s (568 irreducible k-points) on 4 vCPUs (Intel Xeon), summing to 10 s.", "Together these used 20 vCPU-minutes."]}}